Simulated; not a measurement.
{"formula": "ScNiRu2Ga4", "space_group": "R-3m", "property": "orbital make-up of the electronic states", "method": {"name": "r²SCAN, with Löwdin's projections of the states", "program": "our DFT code", "known_error": "In our tests on 61 crystals, our DFT code and VASP agreed within 0.05 eV on a centre and 1 point on a share nine times in ten, but another choice of orbitals often changes a share by 10 to 60% of itself, and typically moves a centre by 0.1 eV, or by 0.3 for an early metal's d and 0.7 for a metal's p."}, "notes": ["Our DFT code projects the states on free atoms' orbitals, made orthogonal by Löwdin's method, and our own script averages over energy, so counts and shares are approximate.", "A shell's centre is the mean energy of the middle 80% of its filled states, over all its element's atoms, and its marks are the means around their 10% and 90% points. Its count includes its share of the bonds, so a formally empty shell has one too.", "Energies are from the Fermi level, and states are counted down to −12 eV, or −17 for Sc 3d, Ga 4s and Ga 4p. A shell may have gaps between its marks, so its centre is a mean and needn't be a level. Weight in a distant band can pull a mark far out, and the centre too.", "Densities of states are of both spins, and are converged to about 5%, except beside narrow peaks and in dips. Those at the Fermi level are averaged over about 0.1 eV, so beside a steep edge they take in its tail.", "The rest of the states lies in shells that aren't named, such as most elements' outer s, or in no orbital, as between the atoms. Most metals' empty p shells aren't projected on, so their neighbours' counts and shares take in part of that weight.", "The d shell of Sc is wide enough to take in part of the neighbours' states, so its weight in the filled states and at the Fermi level can be too high."], "structure": {"cell": {"a": 4.191, "c": 23.009}, "sites": [["Sc", "3a", 0, 0, 0], ["Ni", "3b", 0, 0, 0.5], ["Ru", "6c", 0, 0, 0.2418], ["Ga", "6c", 0, 0, 0.1308], ["Ga", "6c", 0, 0, 0.3923]], "relaxed_in": "r²SCAN", "starting_structure": "a calculated one from the Alexandria database"}, "values": {"filled_shells": {"Sc 3d": {"electrons_per_atom": 1.9, "centre_eV": -2.24, "lower_mark_eV": -6.2, "upper_mark_eV": -0.5}, "Ni 3d": {"electrons_per_atom": 8.9, "centre_eV": -2.37, "lower_mark_eV": -3.9, "upper_mark_eV": -1.3}, "Ru 4d": {"electrons_per_atom": 7.5, "centre_eV": -2.41, "lower_mark_eV": -5.2, "upper_mark_eV": -0.9}, "Ga 4s": {"electrons_per_atom": 1.1, "centre_eV": -7.42, "lower_mark_eV": -9.9, "upper_mark_eV": -3.5}, "Ga 4p": {"electrons_per_atom": 2.1, "centre_eV": -4.04, "lower_mark_eV": -8.3, "upper_mark_eV": -1.2}}, "states_at_the_fermi_level_per_eV_per_atom": 0.31, "mean_states_per_eV_per_atom_in_ranges_from_the_fermi_level": {"−1.5 to 0 eV": 0.63, "−0.3 to 0 eV": 0.31, "0 to 0.3 eV": 0.58, "0 to 1.5 eV": 0.54}, "shares_at_the_fermi_level_percent": {"Ru 4d": 37, "Sc 3d": 24, "Ga 4p": 22, "Ni 3d": 8, "Ga 4s": 5, "the rest": 4}, "states_at_the_fermi_level_per_eV_per_atom_of_its_element": {"Sc 3d": 0.59, "Ni 3d": 0.19, "Ru 4d": 0.45, "Ga 4s": 0.031, "Ga 4p": 0.14}}, "ground_state": {"method": "r²SCAN", "program": "our DFT code", "energy_above_hull_meV_per_atom": 110, "magnetic_order": "none"}, "notes_on_the_results": {"notes": ["Within 1.5 eV of the Fermi level the density of states, per eV and atom and averaged over about 0.1 eV, is highest (1.36) at the lower end of that range. Within 1.5 eV of the Fermi level it is lowest (0.26) at −0.05 eV."]}, "run_times": {"this_property": ["Our DFT code, r²SCAN single point with density of states (8 atoms, 10×10×10 k-mesh, 18×18×18 k-mesh for the density of states): 26 s on 16 vCPUs (AMD EPYC)."]}}